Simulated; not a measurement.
{"material": "amorphous SiO₂/largely crystalline HfO₂ with an oxide layer of 75% Ti and 25% Te", "family": "dipole layers between amorphous silica and largely crystalline hafnia", "design": {"dopant": "Ti", "codopant": "Te", "share": 25}, "added_cations_1e14_per_cm2": {"Te": 1.81, "Ti": 5.44}, "method": "Learned potentials made this structure. NEP89 quenched the two films, and PET-MAD relaxed them, and then, with every mass set to 25 u, melted the middle of the stack at 5000 K, held it at 3200 K for 4.5 ps, cooled it to 1400 K in 9 ps and then to 100 K, and relaxed it. r²SCAN at 500 eV (PAW, Γ point, dipole correction) then relaxed it for up to 12 steps, towards 0.12 eV/Å. Atoms tagged 0 stayed where the potentials put them, and those tagged 2 moved as one body. The undoped stacks' and crystalline oxides' values were calculated beforehand in the DFT code, with the same PAW files. A threshold shift is the vacuum step of a blank, which is the same stack with a layer of HfO₂, less this stack's.", "check_against_measurements": "This method missed its check: for six elements, differences between mean shifts were 0.32 V off, where 0.25 was allowed and predicting no change gives 0.44. That supports a large change's direction, and not its size. The other quantities are unchecked. No measured shift was compared for Te. Measured with Ti alone, in other stacks: about +0.25 V for 1 nm of its oxide (Maeng et al., Applied Physics Letters 96, 082905, 2010).", "limits": "There is no silicon channel, gate metal or fixed charge, and the layer was put at the interface by hand. The potentials have no explicit long-range electrostatics. PET-MAD's energies favour large dipoles more than r²SCAN's do, so it probably exaggerates differences between layers. The slab's free faces can set its gap. The melt's height is fixed by an assumed volume for each oxide, which the added thickness mostly repeats.", "note": "This is one small glass. Its step scatters from glass to glass by 0.6 to 1.2 V, depending on the layer, so only the mean of many is a prediction. A state's shares are as the DFT code divides it among the atoms, and another division would give other shares.", "zero_of_the_shifts": "The blank only adds HfO₂ to HfO₂, which should shift nothing, yet its vacuum step lies 0.26 ± 0.05 V from that of the stack with no layer, for an unknown cause. So the zero of these shifts is unsure by about that much, and those from the blank were mostly more negative than the measured ones.", "threshold_shift_of_all_cells_V": {"mean": -0.373, "standard_error": 0.063, "cells": 126, "mean_from_the_stack_with_no_layer": -0.104}, "r2SCAN": {"vacuum_step_hafnia_less_silica_eV": -1.485, "slab_gap_eV": 2.322, "highest_filled_state_shares": {"Si": 0.02, "O": 0.77, "Hf": 0.01, "Ti": 0.01, "Te": 0.19}, "lowest_empty_state_shares": {"Si": 0.0, "O": 0.2, "Hf": 0.02, "Ti": 0.78, "Te": 0.0}, "threshold_shift_V": -0.607, "largest_force_left_eV_per_angstrom": 0.081, "dopants": {"Te": {"effective_coordination_number": 3.26, "oxygen_bond_angstrom": 1.943, "share_of_its_oxygens_on_Si": 0.29, "share_of_its_oxygens_on_Hf": 0.57}, "Ti": {"effective_coordination_number": 3.91, "oxygen_bond_angstrom": 1.83, "share_of_its_oxygens_on_Si": 0.43, "share_of_its_oxygens_on_Hf": 0.43}}, "Si_O_Si_bridges": 42, "oxygens_on_one_Si": 12, "O_O_bonds": 0}, "structure_from_the_learned_potentials": {"cell_angstrom": [10.5, 10.5, 29.0], "elements": "Si O Si Si Si O O O O Si O O Si O O O O O Si O O Si O O Si Si O Si O Si O O O O Si O O Si O Si O O O Si Si O Si Si Si O Si O O O Si O O O O O O O O Si O O O O O Si O O O Hf Hf Hf Hf Hf Hf O Hf O Hf O O O O O Hf Hf O O O O Hf O O O Hf O O O O O Hf O O O O Hf Hf Hf Hf O O O O O O O O Hf O Hf O O O Hf O O O O Hf O O O O Hf O Hf O O Hf O Ti Ti O O O O O Ti O O O Ti O O Ti O Te O O Te O O Ti O", "tags": "111101100011101111100011001001100010010001111001001111000110010000110111121221211111212122211222211112121211212212112211112112211122112222221222111111111111111111111111", "positions_angstrom": [[9.038, 8.248, 11.585], [3.491, 1.739, 14.522], [5.386, 6.151, 14.475], [2.165, 7.069, 9.411], [8.864, 7.868, 6.267], [7.05, 2.208, 14.358], [1.231, 5.8, 9.739], [5.533, 2.681, 6.604], [7.373, 4.471, 5.964], [2.384, 2.802, 8.82], [2.944, 7.664, 10.739], [9.386, 4.304, 10.135], [4.759, 4.994, 11.904], [10.433, 10.126, 8.495], [3.69, 9.554, 9.449], [8.846, 1.132, 9.769], [8.036, 8.302, 10.314], [3.195, 1.682, 9.613], [7.345, 7.507, 9.123], [9.747, 3.645, 5.315], [7.304, 3.575, 8.408], [9.928, 2.061, 5.696], [3.002, 9.27, 14.493], [8.236, 8.21, 13.024], [4.35, 5.27, 8.724], [6.373, 3.944, 7.115], [0.423, 8.835, 14.404], [0.784, 9.171, 7.483], [3.167, 4.187, 8.605], [2.624, 5.361, 13.727], [0.456, 4.596, 12.051], [6.188, 0.344, 5.586], [8.029, 0.079, 7.431], [1.421, 7.861, 8.168], [0.486, 4.524, 10.422], [2.064, 2.247, 7.356], [4.922, 0.519, 7.938], [5.864, 10.276, 11.758], [10.311, 8.581, 6.346], [8.949, 4.845, 6.097], [3.718, 6.763, 8.804], [2.122, 6.865, 13.788], [5.293, 6.286, 12.84], [8.426, 4.653, 8.91], [4.292, 0.536, 9.403], [1.906, 10.106, 6.8], [2.13, 1.106, 6.223], [8.906, 0.517, 11.287], [5.07, 1.144, 6.438], [5.334, 5.141, 7.456], [4.428, 8.276, 10.133], [5.242, 8.808, 11.451], [9.83, 9.675, 11.428], [7.542, 5.918, 9.348], [7.746, 10.481, 5.825], [3.649, 1.097, 5.64], [9.071, 6.394, 5.592], [4.968, 5.084, 10.285], [9.383, 1.614, 12.345], [9.815, 1.931, 7.324], [0.899, 1.515, 5.225], [5.381, 3.686, 12.633], [9.45, 4.824, 7.654], [9.256, 0.728, 8.263], [8.181, 7.773, 7.752], [7.981, 8.925, 5.385], [3.162, 4.978, 12.251], [7.431, 0.039, 11.757], [8.751, 1.072, 5.108], [1.838, 8.148, 14.759], [5.773, 7.882, 9.179], [1.145, 3.187, 9.783], [1.861, 6.324, 20.144], [7.064, 9.117, 23.463], [3.471, 5.094, 19.809], [8.814, 6.533, 22.364], [5.312, 1.282, 22.361], [1.679, 2.186, 18.646], [5.312, 6.531, 22.365], [6.508, 5.026, 14.789], [0.044, 10.0, 19.759], [5.155, 10.272, 16.226], [5.379, 1.912, 18.113], [6.665, 8.642, 18.022], [1.811, 10.412, 23.832], [8.79, 0.994, 20.223], [0.067, 5.125, 21.885], [9.777, 6.376, 14.301], [0.064, 9.12, 23.464], [1.812, 6.532, 22.368], [0.06, 10.374, 21.88], [1.791, 0.973, 20.265], [0.066, 6.225, 18.218], [3.561, 10.369, 21.877], [0.064, 3.868, 23.466], [7.064, 2.395, 22.074], [1.811, 2.718, 23.889], [5.312, 5.846, 20.175], [7.174, 5.025, 19.707], [4.196, 3.604, 18.571], [8.842, 3.802, 20.101], [8.814, 7.969, 23.891], [0.53, 1.509, 14.907], [5.312, 10.41, 23.834], [6.905, 9.945, 19.814], [0.064, 7.65, 22.074], [0.065, 0.919, 18.333], [8.69, 8.949, 19.712], [8.811, 10.411, 23.838], [3.596, 10.039, 19.753], [8.814, 1.282, 22.363], [3.564, 9.118, 23.462], [8.84, 7.411, 18.261], [1.813, 7.972, 23.892], [5.24, 9.033, 20.246], [10.491, 3.397, 18.313], [7.065, 10.368, 21.878], [3.562, 7.644, 22.076], [3.465, 1.024, 18.246], [1.878, 3.743, 19.924], [1.869, 8.971, 19.818], [1.743, 7.552, 18.233], [0.063, 2.402, 22.071], [9.098, 1.95, 14.265], [7.13, 0.719, 18.102], [7.064, 7.644, 22.074], [8.81, 5.16, 23.835], [0.06, 4.899, 19.74], [8.848, 6.309, 20.223], [0.089, 8.73, 18.128], [5.313, 2.718, 23.888], [3.559, 5.117, 21.882], [8.777, 2.336, 18.703], [5.366, 1.094, 20.051], [7.061, 5.118, 21.88], [3.562, 2.395, 22.074], [5.311, 5.159, 23.838], [3.562, 3.866, 23.465], [8.815, 2.719, 23.891], [1.81, 1.284, 22.36], [3.177, 5.773, 17.839], [5.313, 7.969, 23.888], [7.063, 3.866, 23.463], [1.813, 5.161, 23.844], [9.253, 8.13, 14.551], [5.227, 8.558, 16.972], [9.922, 6.912, 11.581], [3.755, 8.591, 18.069], [9.416, 3.835, 14.115], [2.304, 3.121, 16.767], [5.324, 0.783, 10.604], [3.718, 4.287, 16.877], [1.893, 7.649, 16.269], [5.326, 0.111, 13.249], [5.092, 3.093, 16.291], [5.797, 3.347, 14.432], [8.667, 8.021, 16.278], [8.774, 1.845, 16.52], [1.909, 2.532, 14.99], [8.576, 10.306, 14.861], [9.286, 5.292, 12.827], [5.369, 7.414, 15.463], [1.71, 4.189, 14.318], [8.677, 10.426, 16.726], [6.853, 3.225, 18.692], [3.953, 5.242, 14.857], [4.228, 0.054, 14.63], [7.495, 5.961, 18.051]]}, "structure_after_r2SCAN": {"cell_angstrom": [10.5, 10.5, 29.0], "elements": "Si O Si Si Si O O O O Si O O Si O O O O O Si O O Si O O Si Si O Si O Si O O O O Si O O Si O Si O O O Si Si O Si Si Si O Si O O O Si O O O O O O O O Si O O O O O Si O O O Hf Hf Hf Hf Hf Hf O Hf O Hf O O O O O Hf Hf O O O O Hf O O O Hf O O O O O Hf O O O O Hf Hf Hf Hf O O O O O O O O Hf O Hf O O O Hf O O O O Hf O O O O Hf O Hf O O Hf O Ti Ti O O O O O Ti O O O Ti O O Ti O Te O O Te O O Ti O", "tags": "111101100011101111100011001001100010010001111001001111000110010000110111121221211111212122211222211112121211212212112211112112211122112222221222111111111111111111111111", "positions_angstrom": [[9.148, 8.28, 11.539], [3.744, 2.073, 14.408], [5.665, 6.272, 14.348], [2.195, 7.081, 9.404], [8.864, 7.868, 6.267], [7.283, 2.274, 14.296], [1.271, 5.798, 9.708], [5.533, 2.681, 6.604], [7.373, 4.471, 5.964], [2.384, 2.802, 8.82], [2.974, 7.688, 10.739], [9.403, 4.337, 10.135], [4.925, 5.034, 11.849], [10.433, 10.126, 8.495], [3.713, 9.612, 9.513], [8.857, 1.17, 9.756], [8.085, 8.296, 10.32], [3.228, 1.718, 9.632], [7.357, 7.515, 9.137], [9.747, 3.645, 5.315], [7.304, 3.575, 8.408], [9.928, 2.061, 5.696], [3.236, 9.548, 14.599], [8.43, 8.222, 13.023], [4.35, 5.27, 8.724], [6.373, 3.944, 7.115], [0.692, 8.97, 14.393], [0.784, 9.171, 7.483], [3.167, 4.187, 8.605], [2.879, 5.585, 13.722], [0.547, 4.618, 12.009], [6.188, 0.344, 5.586], [8.029, 0.079, 7.431], [1.421, 7.861, 8.168], [0.511, 4.531, 10.381], [2.064, 2.247, 7.356], [4.922, 0.519, 7.938], [5.951, 10.357, 11.739], [10.311, 8.581, 6.346], [8.949, 4.845, 6.097], [3.718, 6.763, 8.804], [2.523, 7.137, 13.677], [5.518, 6.345, 12.71], [8.426, 4.656, 8.91], [4.329, 0.58, 9.413], [1.906, 10.106, 6.8], [2.13, 1.106, 6.223], [8.987, 0.553, 11.264], [5.07, 1.144, 6.438], [5.334, 5.141, 7.456], [4.452, 8.347, 10.203], [5.264, 8.905, 11.514], [9.914, 9.713, 11.363], [7.545, 5.925, 9.348], [7.746, 10.481, 5.825], [3.649, 1.097, 5.64], [9.071, 6.394, 5.592], [5.036, 5.078, 10.232], [9.514, 1.655, 12.293], [9.815, 1.931, 7.324], [0.899, 1.515, 5.225], [5.601, 3.74, 12.542], [9.45, 4.824, 7.654], [9.256, 0.728, 8.263], [8.181, 7.773, 7.752], [7.981, 8.925, 5.385], [3.349, 5.047, 12.274], [7.527, 0.052, 11.753], [8.751, 1.072, 5.108], [2.137, 8.332, 14.727], [5.786, 7.908, 9.257], [1.134, 3.174, 9.764], [2.231, 6.353, 20.046], [7.435, 9.127, 23.35], [3.841, 5.122, 19.707], [9.185, 6.543, 22.252], [5.682, 1.292, 22.249], [2.039, 2.23, 18.533], [5.682, 6.541, 22.253], [6.764, 5.127, 14.665], [0.403, 10.045, 19.643], [5.452, 10.57, 16.18], [5.724, 1.945, 17.937], [6.905, 8.805, 17.817], [2.181, 10.422, 23.72], [9.17, 1.025, 20.109], [0.438, 5.135, 21.772], [10.152, 6.464, 14.196], [0.434, 9.13, 23.351], [2.182, 6.542, 22.256], [0.43, 10.384, 21.767], [2.151, 1.009, 20.154], [0.46, 6.248, 18.109], [3.931, 10.379, 21.765], [0.434, 3.878, 23.353], [7.434, 2.404, 21.961], [2.181, 2.728, 23.777], [5.682, 5.869, 20.076], [7.53, 5.06, 19.584], [4.543, 3.641, 18.459], [9.195, 3.844, 19.995], [9.184, 7.979, 23.778], [0.822, 1.685, 14.735], [5.682, 10.42, 23.722], [7.231, 9.968, 19.692], [0.434, 7.66, 21.961], [0.447, 0.956, 18.214], [9.019, 8.986, 19.547], [9.181, 10.421, 23.726], [3.952, 10.093, 19.636], [9.184, 1.292, 22.251], [3.934, 9.128, 23.35], [9.26, 7.412, 18.168], [2.183, 7.982, 23.78], [5.585, 9.043, 20.12], [10.847, 3.442, 18.218], [7.435, 10.378, 21.766], [3.932, 7.654, 21.964], [3.806, 1.102, 18.134], [2.246, 3.778, 19.817], [2.24, 9.01, 19.738], [2.129, 7.608, 18.155], [0.433, 2.412, 21.958], [9.333, 2.048, 14.206], [7.525, 0.769, 17.964], [7.434, 7.654, 21.962], [9.18, 5.17, 23.723], [0.435, 4.926, 19.636], [9.231, 6.339, 20.108], [0.473, 8.759, 18.045], [5.683, 2.728, 23.775], [3.929, 5.127, 21.77], [9.133, 2.39, 18.608], [5.735, 1.1, 19.893], [7.431, 5.128, 21.767], [3.932, 2.405, 21.962], [5.681, 5.169, 23.725], [3.932, 3.876, 23.353], [9.185, 2.729, 23.779], [2.18, 1.294, 22.247], [3.558, 5.854, 17.762], [5.684, 7.979, 23.776], [7.433, 3.876, 23.351], [2.183, 5.171, 23.732], [9.545, 8.182, 14.493], [5.502, 8.754, 16.775], [10.065, 6.967, 11.507], [4.075, 8.725, 17.922], [9.582, 3.938, 14.102], [2.61, 3.228, 16.668], [5.421, 0.836, 10.563], [4.044, 4.367, 16.785], [2.225, 7.698, 16.182], [5.462, 0.294, 13.219], [5.417, 3.188, 16.198], [6.045, 3.434, 14.329], [8.996, 8.062, 16.211], [9.135, 1.915, 16.428], [2.12, 2.802, 14.873], [8.773, 10.382, 14.808], [9.455, 5.389, 12.813], [5.685, 7.588, 15.264], [1.869, 4.527, 14.367], [8.999, 10.503, 16.646], [7.198, 3.261, 18.575], [4.226, 5.404, 14.804], [4.434, 0.365, 14.637], [7.841, 6.037, 17.953]]}, "run_times": ["melt and quench of 2 cells with the learned potential PET-MAD, 64 runs (168 atoms): 2,744 to 5,994 s each on 4 vCPUs (AMD EPYC, Intel Xeon).", "r²SCAN relaxation, 128 runs (168 atoms): 97 to 1,153 s each on 16 vCPUs (AMD EPYC, Intel Xeon).", "HSE06 single point, 4 runs (168 atoms): 422 to 689 s each on 16 vCPUs (AMD EPYC, Intel Xeon)."]}